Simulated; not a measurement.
{"formula": "MgMnGe", "space_group": "P4/nmm", "property": "surface energy and work function", "of": {"face": "(1 0 1)", "termination": "Mg, with Mn at 0.56 Å beneath it as cut"}, "method": {"name": "r²SCAN on a slab", "program": "dft", "known_error": "In our r²SCAN tests on four faces of Fe and Ni, work functions were 0.25 to 1.0 eV too low, and Fe's mean surface energy matched measurement; other magnets' are untested."}, "notes": ["The slab was started in the crystal's magnetic order, and no other was tried at the face.", "The surface stress is rough: in our test on one face of a metal, it went from 0.8 to 1.9 N/m with the mesh and the thickness.", "The moments are sizes, for each element's outermost atoms, however deep those lie. Each is within a sphere whose radius is about 0.4 of its atom's shortest bond, so a change in that bond at the face changes the value by that alone.", "The cut breaks 19.5 Mg–Mn (2.98 Å), 13.0 Mg–Ge (2.90 Å), 6.5 Mn–Ge (2.56 Å) and 6.5 Mn–Mn (2.84 Å) bonds per nm², for the two new faces together.", "The slab is bare and stoichiometric. A learned potential (PET-OMat) chose its cut and starting positions, from which r²SCAN relaxed it. A reconstruction may have been missed, and no other thickness was tried.", "The remaining notes are on the crystal's structure and ground state.", "r²SCAN can give a metal moments that are too large, or that the real one lacks, and can choose the wrong order.", "r²SCAN's large moments on Mn made several metals' volumes over 5% too large in our tests."], "structure": {"origin_choice": 2, "cell": {"a": 4.012, "c": 6.538}, "sites": [["Mg", "2c", 0.25, 0.25, 0.3377], ["Mn", "2a", 0.75, 0.25, 0], ["Ge", "2c", 0.25, 0.25, 0.7556]], "relaxed_in": "r²SCAN", "starting_structure": "a measured one from the Crystallography Open Database", "slab": {"atoms": 24, "thickness_A": 13.7, "surface_cell": {"a": 4.01, "b": 7.67, "gamma": 90.0}}}, "values": {"surface_energy_J_per_m2": 1.05, "work_function_eV": 3.21, "tensile_surface_stress_averaged_over_directions_N_per_m": -0.5, "outer_atoms_move_out_from_slab_middle_A": {"Mg": -0.45}, "moment_within_spheres_of_topmost_atoms_μB": {"Mn": 3.93}, "their_moment_within_spheres_in_the_crystal_μB": {"Mn": 3.58}}, "ground_state": {"method": "r²SCAN", "program": "dft", "energy_above_hull_meV_per_atom": 0, "magnetic_order": "antiferromagnetic"}, "run_times": {"this_property": ["The learned potential PET-OMat, first guess at the structure, which DFT may not use (6 atoms): 7 s on 4 vCPUs (Intel Xeon).", "The learned potential PET-OMat, screening and relaxations of candidate slabs, 3 runs (at most 96 atoms): from 26 s (1 face) to 2.2 min (12 faces) on 16 vCPUs, summing to 3.2 min.", "r²SCAN relaxation in a fixed cell, 3 runs (spin-polarised, cell with vacuum): from 12 s (12 atoms, 81 k-points, 4 steps) to 1.7 min (24 atoms, 45 k-points, 5 steps) on 16 vCPUs (AMD EPYC), summing to 3.0 min.", "r²SCAN single point, 6 runs (spin-polarised): from 13 s (6 atoms, 1,960 k-points) to 1.8 min (24 atoms, 112 k-points, cell with vacuum) on 16 vCPUs (AMD EPYC), summing to 5.0 min.", "Together these used 3.0 vCPU-hours.", "These runs were for 3 cuts of its faces together."]}}